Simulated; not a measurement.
{"formula": "CaCoIr2Ga4", "space_group": "R-3m", "property": "Mössbauer parameters", "of": {"nucleus": "193Ir"}, "method": {"name": "r²SCAN", "program": "dft", "known_error": "These runs use the DFT code's usual PAW data, as the ground state did."}, "notes": ["The hyperfine field rests on the calculated magnetic order, leaves out its orbital and dipolar parts, which can be as large, and isn't given as a value. It has hardly been tested at this nucleus, and may be several times off.", "Spin–orbit coupling is left out, which can move the gradients at and beside Ir. In our tests it moved some heavy elements' by next to nothing, and Bi's in Bi₂Se₃ by over half.", "The gradients are those of the magnetic state, whose order, uneven filling of the orbitals or slight distortion can give a site a gradient or an asymmetry that the structure's symmetry forbids.", "The remaining notes are on the crystal's structure and ground state.", "r²SCAN puts the magnetic metals Cr, Fe and Co too low in energy beside many of their compounds, so one that has been made can seem unstable, most of all where that element is among its competing phases.", "r²SCAN can give a metal moments that are too large, or that the real one lacks, and can choose the wrong order."], "caution": "The crystal's structure or ground state is in some doubt; see the notes after the results.", "values": {"sites": {"Ir": {"isomer_shift_mm_per_s": 0.13, "quadrupole_splitting_mm_per_s": -0.35, "Vzz_1e21_V_per_m2": -2.05, "asymmetry": 0.78, "Vzz_axis": "towards a neighbouring Ga", "contact_hyperfine_field_T": null}}}, "structure": {"cell": {"a": 4.171, "c": 26.285}, "sites": [["Ca", "3a", 0, 0, 0], ["Co", "3b", 0, 0, 0.5], ["Ir", "6c", 0, 0, 0.2345], ["Ga", "6c", 0, 0, 0.1351], ["Ga", "6c", 0, 0, 0.4054]], "relaxed_in": "r²SCAN", "starting_structure": "a calculated one from the Alexandria database"}, "ground_state": {"method": "r²SCAN", "program": "dft", "energy_above_hull_meV_per_atom": 68, "magnetic_order": "antiferromagnetic"}, "notes_on_the_results": {"notes": ["The parameters are for atoms at rest. Velocities are for the γ ray of 73 keV. The splitting has the sign of eQVzz, for the ground level's tabulated quadrupole moment Q of +751 mb (Stone, IAEA, INDC(NDS)-0833, 2021).", "At Ir the calculation gives a contact hyperfine field of size 8.2 T.", "By Löwdin's projections in the DFT code, Ir's d orbitals hold 8.14 electrons, and dxy + dx²−y² − (dxz + dyz)/2 − dz² is −0.02, with z along the axis of Vzz. These counts move charge from anions to cations, so they compare only between sites with like neighbours, and to about 0.03 electron. A positive imbalance makes Vzz more positive, but uneven p orbitals, which aren't counted, often outweigh it.", "The isomer shift is against Ir metal, from the density at the nucleus by a straight line that is fitted to the measured shifts of 7 sites. So few sites make the known error itself unsure, and five of them are complex ions, which we calculated in salts of our own choice.", "The remaining notes are on the crystal's structure and ground state.", "A non-collinear magnetic order, of which none was calculated, is likely to be lower."]}, "run_times": {"this_property": ["r²SCAN single point with electric field gradients (32 atoms, 192 k-points, spin-polarised): 2.5 min on 16 vCPUs (Intel Xeon).", "r²SCAN single point with electric field gradients on a coarser k-mesh as a check (32 atoms, 120 k-points, spin-polarised): 78 s on 16 vCPUs (Intel Xeon).", "r²SCAN single point (32 atoms, 200 k-points, spin-polarised): 3.5 min on 16 vCPUs (AMD EPYC).", "Together these used 1.9 vCPU-hours."]}}